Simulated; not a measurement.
{"formula": "La2SiP", "space_group": "Cmcm", "property": "plasma frequency and Fermi velocity", "method": {"name": "r²SCAN+rVV10", "program": "The DFT code and BoltzTraP2 26.3.1", "known_error": "In our tests on 28 metals, its plasma frequencies missed the measured ones by 13% in the median and were mostly too high, most of all in the magnets Fe and FeSn, at 1.7 and 2.6 times the measured."}, "notes": ["BoltzTraP2 interpolated the bands from 3084 irreducible k-points. The sums over the Fermi surface are at 300 K, without spin–orbit coupling. The plasma frequency is Drude's, unscreened. All electrons are taken to have one mean free path λ, which isn't calculated. Correlations that make electrons heavier are left out."], "structure": {"cell": {"a": 4.413, "b": 24.031, "c": 4.088}, "sites": [["La", "4c", 0, 0.0677, 0.25], ["La", "4c", 0, 0.3107, 0.25], ["Si", "4c", 0, 0.4686, 0.25], ["P", "4c", 0, 0.188, 0.25]], "relaxed_in": "r²SCAN+rVV10", "starting_structure": "a calculated one from the Alexandria database"}, "values": {"plasma_frequency_eV": 2.28, "rms_fermi_velocity_1e5_m_per_s": 3.6, "resistivity_times_mean_free_path_1e-16_ohm_m2": 35.0, "lowest_plasma_frequency_eV": 1.62, "highest_plasma_frequency_eV": 2.86, "resistivity_times_mean_free_path_along_best_axis_1e-16_ohm_m2": 22.5, "resistivity_times_mean_free_path_along_worst_axis_1e-16_ohm_m2": 66.6}, "ground_state": {"method": "r²SCAN+rVV10", "program": "dft", "energy_above_hull_meV_per_atom": 14, "magnetic_order": "none"}, "notes_on_the_results": {"notes": ["The plasma frequency is 2.86 eV along c, 2.18 along a and 1.62 along b, with a root mean square of 2.28. On their own k-mesh, these sums have 0.42 states per eV and atom at the Fermi level.", "The resistivity times λ is 22.5 × 10⁻¹⁶ Ω m² along c, 38.2 along a and 66.6 along b, with a harmonic mean of 35.0."]}, "run_times": {"this_property": ["r²SCAN+rVV10 single point with band energies, 10 runs (8 atoms, 200 k-points): from 7 s (bands at 80 k-points) to 29 s (bands at 1,542 k-points) on 16 vCPUs (AMD EPYC), summing to 2.8 min.", "BoltzTraP2, band interpolation and Boltzmann transport, 5 runs (8 atoms, 5 bands): from 3 s (80 irreducible k-points) to 66 s (3,084 irreducible k-points) on 4 vCPUs (AMD EPYC), summing to 82 s.", "Together these used 50 vCPU-minutes."]}}